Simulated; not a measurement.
{"material": "anatase TiO₂ with 2 Ga for Ti and 1 Mo for Ti in 16 formula units, in the lowest arrangement found, stress-free", "wanted": "its permittivity, soft modes and gap, as a capacitor's dielectric", "series": ["anatase TiO₂ with 2 Ga for Ti in 16 formula units, made neutral, in the lowest arrangement found, stress-free: what makes it neutral changes", "anatase TiO₂ with n times 2 Ga for Ti and 1 Mo for Ti, in the lowest arrangement found, stress-free: the share changes", "anatase TiO₂ with 2 M for Ti and 1 Mo for Ti in 16 formula units, in the lowest arrangement found, stress-free: M changes", "anatase TiO₂ with 2 Ga for Ti and 1 M for Ti in 16 formula units, in the lowest arrangement found, stress-free: M changes"], "method": "Plane-wave PAW DFT in VASP 6.6.1 (a patched build, r10), at 0 K and without spin, in a neutral periodic cell, Ti₁₃Ga₂MoO₃₂. It has a cutoff of 600 eV, mostly the GW potentials, a correction for Pulay stress, and 4 k-points, moved a quarter of a step off Γ. The learned potential PET-MAD relaxed all 23 distinct arrangements of the added and missing atoms. It then searched for distortions from 197 shaken starts, and PBEsol relaxed its lowest 5 minima and went on from the lowest. The arrangements had two searches, of which the second and longer favoured symmetric ones, and replaced the first only if PBEsol put it 3 meV per formula unit lower. As the cell repeats, its added Ga and Mo atoms form endless sheets of sites under 4 Å apart. Each functional relaxed the atoms and the lattice itself, and went on downhill wherever a vibration at Γ was unstable, alone or with a strain, whose stiffness was taken from the learned potential. So only distortions with this cell's period were tried. Force constants are by central differences: along all 141 directions in PBEsol, and along the soft and polar ones (20 in r²SCAN+rVV10 and 20 in the LDA) in the others, with PBEsol's between the rest. Optical permittivities and Born charges are by perturbation theory, which VASP doesn't have for meta-GGAs. So each permittivity that is labelled r²SCAN+rVV10 has that functional's structure and forces, but PBEsol's optical part and Born charges on that structure. For fields of 1 MV/cm, the atoms are relaxed at fixed strain under the field's forces on their zero-field Born charges, with the symmetry that the field leaves. Gaps are on a finer mesh through Γ. A hybrid's is for the r²SCAN+rVV10 structure, as PBEsol's gap there plus the hybrid's change from it on a coarse mesh. The dielectric-dependent hybrid is PBE0 with its share of exact exchange set to 1 over PBEsol's mean optical permittivity there. In r²SCAN+rVV10 the force on an atom of Ga has a numerical ripple as it crosses the real-space grid. That was measured by sliding the whole crystal rigidly, at one k-point, and taken off the force constants, though some of it remains in the structure and in the values in a field. ", "definitions": "Permittivities are relative and at fixed strain, for one domain with classical ions at 0 K, and have no part from moving walls, hopping defects or carriers. a, b and c are the conventional axes of the ideal anatase structure, as this cell deforms them. Where it shears them, values along a, b and c are along the three perpendicular directions that lie nearest to them. A mean is a third of the trace. A numerical range is for every force constant being 0.1 eV/Å² stiffer or softer, and a permittivity is given as over a value where a direction that carries a dipole is too flat to resolve. The permittivity between two fields is the change in electric displacement over the change in field, each applied to the relaxed cell. An axis's soft mode is the lowest transverse vibration that gives at least a tenth of the ions' permittivity along it, or else the one that gives most. Where several give about a tenth, a slight change in the forces can change which that is. A negative frequency is an imaginary one. A polar distortion is one that allows a polarisation which the ions on their ideal sites wouldn't, and may be only a dopant's off-centring. Shifts are from the nearest ideal sites, less the anions' mean shift. Their polarisation has no part from the electrons, and includes that of the atoms that move around a dopant or vacancy, which isn't ferroelectricity. Space groups hold within 0.012 Å, and coordinations are Hoppe's effective ones. A cell's framework is the bonds of the cations on Ti's sites, up to 1.3 times each one's mean length. The cell counts as its phase while it keeps most of the ideal framework's bonds, gains few others, and keeps roughly its shape, so it may be tilted, distorted, or rebuilt around a dopant.", "known_errors": ["Against measurements, where the first method is judged by marks that were set beforehand. In these checks alone, a cell with any polar distortion counts as having a 1/ε of 0, since none of the measured crystals is ferroelectric.", "1/ε of rutile, anatase, SnO₂ and GeO₂ at room temperature, in r²SCAN+rVV10, PBEsol and the LDA: 7 values are off by a mean 27%, 31% and 21%, or with signs −23%, −31% and −19% (mark 20%). That misses.", "1/ε of rutile, titanates and BaZrO₃ under 50 K, in r²SCAN+rVV10, PBEsol and the LDA: 6 values are off by a mean 32%, 49% and 31%, or with signs −27%, −49% and −2.7% (mark 20%). That misses.", "1/ε between undoped oxides or their axes, in r²SCAN+rVV10, PBEsol and the LDA: 20 changes are off by 23%, 24% and 26% of their mean size (mark 50%); the sign is right in 20, 20 and 20 of 20 (mark 80%). That passes. Scored again afterwards, with each polar cell's own permittivity: 20 changes are off by 24%, 26% and 26% of their mean size; the sign is right in 20, 19 and 20 of 20.", "1/ε with doping or alloying, in rutile, perovskites and MgO, where Al in rutile has only a sign, in r²SCAN+rVV10, PBEsol and the LDA: 7 changes are off by 132%, 122% and 136% of their mean size (mark 50%); the sign is right in 8, 5 and 7 of 10 (mark 80%). That misses. Scored again afterwards, with each polar cell's own permittivity: 7 changes are off by 62%, 72% and 63% of their mean size; the sign is right in 8, 6 and 7 of 10.", "SrTiO₃'s permittivity between ±1 MV/cm at room temperature, from a fit that is probably extrapolated, and which of two directions in rutile a field lowers more, in r²SCAN+rVV10, PBEsol and the LDA: 1 value is off by 39%, 54% and 17%, or with signs 39%, 54% and 17% (mark 30%); the sign is right in 1, 1 and 1 of 1 (mark 100%). That misses.", "Undoped oxides' soft modes at room temperature, in r²SCAN+rVV10, PBEsol and the LDA: 11 values are off by a mean 17%, 27% and 15%, or with signs −14%, −27% and −9% (mark 15%). That misses.", "Undoped oxides' lattice constants at room temperature, in r²SCAN+rVV10, PBEsol and the LDA: 12 values are off by a mean 0.2%, 0.3% and 1.2%, or with signs −0.2%, −0.3% and −1.2% (mark 0.5%). That passes.", "Undoped oxides' optical permittivity, which for the first method is PBEsol's on its structure, in r²SCAN+rVV10, PBEsol and the LDA: 7 values are off by a mean 15%, 16% and 15%, or with signs 15%, 16% and 15% (mark 10%). That misses.", "Undoped oxides' gaps, mostly optical ones, in HSE06, the dielectric-dependent hybrid, r²SCAN+rVV10, PBEsol and the LDA: 18 values are off by a mean 8%, 6%, 29%, 42% and 40%, or with signs −2.6%, 3.0%, −29%, −42% and −40% (mark 10%); 11 changes are off by 38%, 20%, 38%, 48% and 43% of their mean size (mark 50%); the sign is right in 10, 11, 10, 9 and 10 of 11 (mark 80%). That passes.", "A ferroelectric cell's permittivity is that of one frozen domain. So a dopant or strain that makes it more polar can lower it here, and yet raise it at room temperature, by bringing the Curie point nearer. No such permittivity has a check against measurements.", "A finer k-mesh moved a soft mode's force constant by up to 0.1 eV/Å² in rutile, anatase and SrTiO₃, which is about 3% of a permittivity of 100, and 30% of one of 1,000. Equivalent axes can differ by as much. Four cases were repeated whole on finer meshes, which moved their gaps by under 1%.", "In the first 63 repeats in Quantum ESPRESSO, with other potentials, PBEsol's 1/ε differed by a median 3%. Soft crystals differed more: KTaO₃'s permittivity was about 330 here and 2,500 there, and BaO's 109 and 75.", "A doped cell is one arrangement, and not an average over them. So the arrangement, and the cell's shape, can decide the sign of a change, and of a trend with the share.", "The learned potential slightly favours polar forms. Of the first 135 cells that were searched again from another seed, two ended lower, by 1 and 4 meV per formula unit. "], "static_permittivity_along_a_b_c": {"r²SCAN+rVV10": [47.4, 47.4, 24.4], "PBEsol": [51.5, 51.5, 25.4], "LDA": [43.1, 43.1, 24.0]}, "mean_static_permittivity": {"r²SCAN+rVV10": 39.7, "PBEsol": 42.8, "LDA": 36.8}, "optical_permittivity_along_a_b_c": {"PBEsol on the r²SCAN+rVV10 structure": [6.54, 6.54, 6.06], "PBEsol": [6.52, 6.52, 6.06], "LDA": [6.56, 6.56, 6.06]}, "along b (the most polarisable axis in PBEsol)": {"static_permittivity's_numerical_range": {"r²SCAN+rVV10": [46.7, 48.0], "PBEsol": [50.7, 52.3], "LDA": [42.6, 43.7]}, "permittivity_between_fields_of_±1_MV_per_cm": {"r²SCAN+rVV10": 47.3, "PBEsol": 50.9, "LDA": 43.1}, "polarisation_gained_in_each_field_uC_per_cm2": {"r²SCAN+rVV10": [4.1, 4.1], "PBEsol": [4.42, 4.42], "LDA": [3.72, 3.72]}, "energy_stored_in_each_field_J_per_cm3": {"r²SCAN+rVV10": [2.05, 2.05], "PBEsol": [2.19, 2.19], "LDA": [1.86, 1.86]}}, "soft_mode_along_a_b_c_per_cm": {"r²SCAN+rVV10": [255, 255, 328], "PBEsol": [243, 243, 318], "LDA": [253, 253, 334]}, "its_share_of_the_ions'_permittivity": {"r²SCAN+rVV10": [0.54, 0.54, 0.52], "PBEsol": [0.53, 0.53, 0.55], "LDA": [0.47, 0.47, 0.45]}, "the_cell's_lowest_and_highest_optical_vibration_per_cm": {"PBEsol": [65, 823]}, "gap_eV": {"r²SCAN+rVV10": 2.64, "PBEsol": 2.24, "LDA": 2.21, "HSE06": 3.79, "dielectric-dependent hybrid": 3.66}, "dielectric-dependent_hybrid's_share_of_exact_exchange": 0.157, "space_group": {"r²SCAN+rVV10": "P-4m2", "PBEsol": "P-4m2", "LDA": "P-4m2"}, "a_b_c_A": {"r²SCAN+rVV10": [3.769, 3.769, 9.612], "PBEsol": [3.764, 3.764, 9.659], "LDA": [3.735, 3.735, 9.57]}, "angles_deg": {"r²SCAN+rVV10": [90.0, 90.0, 90.0], "PBEsol": [90.0, 90.0, 90.0], "LDA": [90.0, 90.0, 90.0]}, "volume_per_formula_unit_A3": {"r²SCAN+rVV10": 34.14, "PBEsol": 34.22, "LDA": 33.38}, "mean_polar_shift_of_Ti_along_a_b_c_A": {"r²SCAN+rVV10": [0.0, 0.0, 0.0], "PBEsol": [0.0, 0.0, 0.0], "LDA": [0.0, 0.0, 0.0]}, "what_explains_them_in_r²SCAN+rVV10": {"by_element": {"Ti": {"mean_bond_A": 1.944, "shortest_bond_A": 1.902, "coordination": 5.9, "largest_shift_A": 0.09, "mean_PBEsol_born_charge_along_a_b_c_e": [6.4, 6.4, 5.54]}, "Ga": {"mean_bond_A": 1.968, "shortest_bond_A": 1.924, "coordination": 5.9, "largest_shift_A": 0.02, "mean_PBEsol_born_charge_along_a_b_c_e": [4.2, 4.2, 3.77]}, "Mo": {"mean_bond_A": 1.899, "shortest_bond_A": 1.871, "coordination": 5.9, "largest_shift_A": 0.0, "mean_PBEsol_born_charge_along_a_b_c_e": [6.67, 6.67, 7.14]}, "O": {"largest_shift_A": 0.07, "mean_PBEsol_born_charge_along_a_b_c_e": [-3.07, -3.07, -2.71]}}, "framework's_bonds": {"ideal": 96, "lost": 0, "new": 0}, "valence_edge": {"over_the_mean_potential_at_the_oxygen_cores_eV": 122.33, "elements'_shares": {"O": 0.97}}, "conduction_edge": {"over_the_mean_potential_at_the_oxygen_cores_eV": 124.96, "elements'_shares": {"Ti": 0.97}}}, "changes": {"from": "anatase TiO₂, stress-free", "1000 over the mean static permittivity": {"r²SCAN+rVV10": 4.2, "PBEsol": 4.1, "LDA": 4.8, "methods_agree_on_the_sign": "yes"}, "the permittivity between fields of ±1 MV/cm along the most polarisable axis": {"r²SCAN+rVV10": -10.0, "PBEsol": -11.7, "LDA": -10.0, "methods_agree_on_the_sign": "yes"}, "the gap, in eV": {"r²SCAN+rVV10": 0.09, "PBEsol": 0.1, "LDA": 0.1, "HSE06": 0.1, "dielectric-dependent hybrid": 0.16, "methods_agree_on_the_sign": "yes"}}, "r²SCAN+rVV10_structure": {"cell_A": [[7.538, 0.0, 0.0], [0.0, 7.538, 0.0], [0.0, 0.0, 9.612]], "fractional_positions": {"Ti": "0.0033 0.9967 0.0000; 0.0067 0.2500 0.2427; 0.2500 0.0013 0.7460; 0.0033 0.5033 0.0000; 0.2500 0.7500 0.5000; 0.9987 0.7500 0.2540; 0.2500 0.4987 0.7460; 0.4967 0.9967 0.0000; 0.4933 0.2500 0.2427; 0.7500 0.9933 0.7573; 0.4967 0.5033 0.0000; 0.5013 0.7500 0.2540; 0.7500 0.5067 0.7573", "Ga": "0.2500 0.2500 0.5022; 0.7500 0.7500 0.4978", "Mo": "0.7500 0.2500 0.5000", "O": "0.0002 0.0003 0.2062; 0.2500 0.2500 0.7101; 0.9917 0.2500 0.4556; 0.2500 0.0002 0.9586; 0.2500 0.0003 0.5437; 0.0009 0.2500 0.0422; 0.2500 0.2500 0.2952; 0.9997 0.9998 0.7938; 0.0002 0.4997 0.2062; 0.2500 0.7500 0.7070; 0.9997 0.7500 0.4563; 0.2500 0.4998 0.9586; 0.2500 0.4997 0.5437; 0.9998 0.7500 0.0414; 0.2500 0.7500 0.2930; 0.9997 0.5002 0.7938; 0.4998 0.0003 0.2062; 0.7500 0.2500 0.7057; 0.5083 0.2500 0.4556; 0.7500 0.9991 0.9578; 0.7500 0.0083 0.5444; 0.4991 0.2500 0.0422; 0.7500 0.2500 0.2943; 0.5003 0.9998 0.7938; 0.4998 0.4997 0.2062; 0.7500 0.7500 0.7048; 0.5003 0.7500 0.4563; 0.7500 0.5009 0.9578; 0.7500 0.4917 0.5444; 0.5002 0.7500 0.0414; 0.7500 0.7500 0.2899; 0.5003 0.5002 0.7938"}}, "run_times": ["a search with the learned potential PET-MAD (48 atoms): 186 s on 16 vCPUs (Intel Xeon).", "a search with the learned potential PET-MAD (48 atoms): 239 s on 32 vCPUs (AMD EPYC).", "PBEsol relaxation in VASP, 6 runs (48 atoms): 255 to 649 s each on 32 vCPUs (AMD EPYC, Intel Xeon).", "PBEsol forces on displaced atoms in VASP, 2 runs (48 atoms): 1,433 to 2,622 s each on 32 vCPUs (AMD EPYC, Intel Xeon).", "r²SCAN+rVV10 relaxation in VASP (48 atoms): 1,526 s on 32 vCPUs (AMD EPYC).", "PBEsol permittivity and Born charges by perturbation theory in VASP, 2 runs (48 atoms): 1,667 to 1,668 s each on 32 vCPUs (AMD EPYC, Intel Xeon).", "r²SCAN+rVV10 forces on displaced atoms in VASP, 2 runs (48 atoms): 1,195 to 1,858 s each on 32 vCPUs (AMD EPYC).", "r²SCAN+rVV10 forces on a crystal that slides across the grid in VASP (48 atoms): 2,959 s on 16 vCPUs (Intel Xeon).", "r²SCAN+rVV10 relaxation under constant forces in VASP (48 atoms): 1,381 s on 32 vCPUs (AMD EPYC).", "r²SCAN+rVV10 levels on a fine mesh in VASP (48 atoms): 1,228 s on 32 vCPUs (AMD EPYC).", "PBEsol relaxation under constant forces in VASP (48 atoms): 163 s on 32 vCPUs (Intel Xeon).", "PBEsol levels on a fine mesh in VASP, 2 runs (48 atoms): 613 to 1,146 s each on 32 vCPUs (AMD EPYC, Intel Xeon).", "LDA relaxation in VASP (48 atoms): 341 s on 32 vCPUs (AMD EPYC).", "LDA forces on displaced atoms in VASP (48 atoms): 1,098 s on 32 vCPUs (AMD EPYC).", "LDA permittivity and Born charges by perturbation theory in VASP (48 atoms): 2,151 s on 32 vCPUs (AMD EPYC).", "LDA relaxation under constant forces in VASP (48 atoms): 321 s on 32 vCPUs (AMD EPYC).", "LDA levels on a fine mesh in VASP (48 atoms): 582 s on 32 vCPUs (Intel Xeon).", "HSE06 single point in VASP (48 atoms): 1,576 s on 32 vCPUs (AMD EPYC).", "dielectric-dependent hybrid single point in VASP (48 atoms): 1,472 s on 32 vCPUs (AMD EPYC)."]}